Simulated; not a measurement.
{"formula": "Pd2Pt3Sb2", "space_group": "C2/m", "property": "optical response and colour of a metal", "method": {"name": "r²SCAN", "program": "dft", "known_error": "In our tests on 21 metals, its reflectance near 633 nm missed the measured one by 4 percentage points in the median, but by 19 to 28 in copper, TiN and AuAl₂, and in an earlier test by 38 in VN."}, "notes": ["The spectrum is that of independent particles, without local fields or spin–orbit coupling. The free electrons' damping isn't calculated, but taken as 0.1 eV. The transitions between bands are smeared by 0.1 eV, and their lifetimes, which would smooth peaks and dips, are left out.", "A reflectance is a flat surface's at normal incidence, and the colour is that of its mirror reflection in daylight. They and ε are means over polarisations. The film is free-standing and has that mean ε, and the sunlight is AM1.5G. The sphere is far smaller than the wavelength, and a value for a range is a mean over photon energy.", "The lowest plasmon is taken as the first energy at which ε₁ rises through zero with an ε₂ under 2, or under 5 if that zero is sharp. The strongest peak of energy loss can lie far higher. Over 8 eV ε₁ often grazes zero, so the plasmon can be many eV wide, and another zero could have counted. Its energy hasn't been tested against measurement."], "caution": "The crystal's structure or ground state is in some doubt; see the notes after the results.", "values": {"unscreened_plasma_energy_of_free_electrons_eV": 4.34, "least_unscreened_plasma_energy_over_polarisations_eV": 3.64, "polarisation_of_plasmon_and_onset": "in the direction in which the crystal conducts best", "lowest_plasmon_eV": 13.62, "interband_onset_eV": null, "reflectance_percent": {"450 nm": 50, "550 nm": 55, "633 nm": 59, "650 nm": 60}, "permittivity_at_633_nm": {"ε1": -4.9, "ε2": 18}, "interband_ε2": {"0.5 eV": 92, "0.75 eV": 60, "1 eV": 43, "1.25 eV": 30, "1.5 eV": 24, "2 eV": 18, "3 eV": 11, "5 eV": 7.8}, "plasmonic_quality_−ε1/ε2_at_633_nm": 0.27, "colour_CIELAB": {"L*": 79, "a*": 1, "b*": 5, "C*": 5}, "sunlight_absorbed_by_an_opaque_piece_percent": 38, "daylight_through_a_10_nm_film_percent": 26, "width_of_hyperbolic_range_eV": 0.0, "absorption_of_a_small_sphere_in_water_um2_per_um3": {"400 to 700 nm": 18, "700 to 1350 nm": 4.6}, "mean_interband_ε2_from_800_to_2500_nm": 46}, "structure": {"cell": {"a": 9.584, "b": 3.758, "c": 7.93, "beta": 118.59}, "sites": [["Pd", "4i", 0.3327, 0, 0.1431], ["Pt", "2a", 0, 0, 0], ["Pt", "4i", 0.0558, 0, 0.374], ["Sb", "4i", 0.2955, 0, 0.7317]], "relaxed_in": "r²SCAN", "starting_structure": "a calculated one from the Alexandria database"}, "ground_state": {"method": "r²SCAN", "program": "dft", "energy_above_hull_meV_per_atom": 105, "magnetic_order": "none"}, "notes_on_the_results": {"notes": ["The free electrons' plasma energy is 4.34 eV (4.9 along b, 4.3 at 43° from a and 3.6 at 15° from c). The plasmon is given for light polarised in the direction in which the crystal conducts best. That polarisation's ε₁ first rises through zero at 3.10 eV, but with an ε₂ of 9.3 that is too damped to count as a plasmon. The lowest zero that is sharp, or has little loss, is the plasmon at 13.62 eV.", "For light polarised in the direction in which the crystal conducts best, the ε₂ of the transitions between bands is already over 1 at 0.3 eV, the lowest energy that is looked at, so no onset is given. A clear window, in which it stays under 1 just above the plasmon, is looked for only where the plasmon lies under 5 eV.", "At 633 nm, depending on the polarisation, the reflectance runs from 57 to 62%, a contrast of 6 points by the unrounded values.", "The absorption of a small sphere of it in water has no strong, clear peak between 0.5 and 5 eV, but rises to 55 μm² per μm³ by 5 eV. The sphere's plasmon needs ε₁ near −3.5 and a small ε₂.", "From 3.11 eV to 6.52 eV, ε₁ is negative for one polarisation and positive for another, and that is the widest of several such stretches. But to count as hyperbolic it has to be larger in size than ε₂ in both, and no such range is 0.05 eV wide. Within that stretch it comes nearest at 5.40 eV, where ε is −1.5 + 7.6i along a and 1.4 + 6.9i along b.", "The remaining notes are on the crystal's structure and ground state.", "Started from a learned potential's guess instead, DFT relaxes the crystal into another form, with space group C2/m and 17.76 Å³ per atom, which is 39 meV per atom lower, and which the energy above the hull doesn't count."]}, "run_times": {"this_property": ["r²SCAN single point with independent-particle optics (7 atoms, 480 k-points, 240-point k-mesh for the optics, 125 bands, k·p interpolation between the k-points): 2.7 min on 4 vCPUs (Intel Xeon)."]}}